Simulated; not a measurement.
{"material": "amorphous Ge₁₉Se₄₇S₂₂Te₁₂", "nominal_atomic_percent": {"Ge": 19.0, "S": 22.0, "Se": 47.0, "Te": 12.0}, "how_its_cells_were_made": "A learned potential (a NEP) cooled 6 melts of about 100 atoms (starting temperature 1200 K) at 0.7 K/ps, under 0.3 GPa, and another, PET-MAD, annealed them. VASP, in r²SCAN+rVV10 without spin, then relaxed each glass's atoms and volume at 0 K. The melts were cooled under a load, which was chosen to bring six trial glasses near their measured densities. So fast a quench leaves more disorder than a real glass has, and the composition may really crystallise or unmix.", "cells": 6, "density": {"method": "The volume that VASP's r²SCAN+rVV10 gave after the learned potential's quench.", "known_error": "It was about 4% under the measured density in 32 chalcogenide glasses and films.", "g_per_cm3": 3.99}, "thermal_conductivity": {"method": "Calculated by the harmonic theory of Allen and Feldman, in r²SCAN+rVV10 without spin, by our plane-wave PAW DFT code. That relaxed each cell's atoms again at its volume, to 0.003 eV/Å, and found its force constants by perturbation theory, at 300 eV and Γ. They were interpolated to 4×4×4 wavevectors, with the long-ranged forces of the Born charges. Those forces are left out in cell 6, where the filled and empty levels at that k-point, which may be a defect's, lie within 0.5 eV, and the levels there are smeared by 0.05 eV. A mode's diffusivity sums its couplings to the others by the heat flux, and we gave that sum's delta function a Gaussian's standard deviation of 0.42 to 0.43 meV, which is four spacings of the lower half of the modes. The modes have Bose–Einstein statistics, and the structure is frozen at every temperature. Anharmonicity, the long free paths of sound waves, any electrons' heat and a film's interfaces are left out.", "known_error": "It usually reads low, and it failed its check on changes. For about 35 chalcogenide glasses and films at room temperature, it gave a median of about 0.75 of the measured value, and 0.6 to 1.15 for eight in ten. Most bulk selenides read about 0.7, as did Ge₂Sb₂Te₅, the best-measured film, while one laboratory's films and two Te-rich glasses mostly read high. It followed the changes among bulk Ge–Ga–Se glasses, but among like tellurides it did worse than assuming none. Other temperatures are unchecked, and many such glasses soften or crystallise below 600 K.", "numerical_tests": "In tests on about ten chalcogenide cells, another k-point moved the value at 300 K by up to 4%, and the recommended 500 eV by about 1% at most. Leaving out the Born charges' forces lowered it by 2 to 6%. VASP's force constants, with our own sum, gave 7% more in one cell. Twice the atoms moved GeSe₂'s by −1 ± 3%.", "cautions": ["Some of these results are doubtful; see the notes after them."], "at_300_k_w_per_m_k": 0.124, "its_standard_error_over_the_cells": 0.004, "by_cell_at_300_k_w_per_m_k": {"1": 0.119, "2": 0.115, "3": 0.142, "4": 0.118, "5": 0.128, "6": 0.123}, "thermal_diffusivity_at_300_k_mm2_per_s": 0.0983, "by_temperature_w_per_m_k": {"100 K": 0.113, "150 K": 0.119, "200 K": 0.122, "250 K": 0.123, "300 K": 0.124, "400 K": 0.125, "500 K": 0.125, "600 K": 0.126}, "notes_on_the_results": {"cautions": ["In cell 5, some interpolated modes away from Γ are imaginary, and are left out."]}}, "minimum_thermal_conductivity": {"method": "Cahill and Pohl's formula, for comparison, with the speeds of sound from Voigt's averages of VASP's r²SCAN+rVV10 elastic constants. For those a learned potential proposed how the ions follow a strain.", "known_error": "It reads high. For about 35 chalcogenides, the value at 300 K was a median 1.3 times the measured one, and 1.1 to 2.1 for eight in ten. Such cells' Young's moduli average about 14% under the measured ones, so the speeds are probably a little low.", "longitudinal_and_transverse_speeds_km_per_s": [2.13, 1.14], "at_300_k_w_per_m_k": 0.25, "at_high_temperature_w_per_m_k": 0.25}, "thermodynamics": {"method": "Our harmonic sums over the same r²SCAN+rVV10 modes of our DFT code, at constant volume.", "known_error": "They weren't checked against measurements. They leave out anharmonicity, expansion, the glass transition and the configurational entropy.", "heat_capacity_j_per_g_k": {"100 K": 0.221, "150 K": 0.268, "200 K": 0.293, "250 K": 0.308, "300 K": 0.317, "400 K": 0.326, "500 K": 0.331, "600 K": 0.334}, "vibrational_entropy_at_300_k_j_per_k_and_mole_of_atoms": 39.8, "zero_point_energy_mev_per_atom": 30.4}, "vibrations": {"method": "Our sums over the same harmonic r²SCAN+rVV10 modes and Allen–Feldman diffusivities of our DFT code, with the cells pooled. A participation ratio is 1 where all atoms share a mode's energy equally.", "known_error": "They weren't checked against measurements. In four cells of various glasses, VASP's wavenumbers agreed within about 5 cm⁻¹ (root mean square). So small a cell describes the lowest band poorly, and overstates a localised mode's participation ratio.", "columns": ["per cent of the modes", "their mean diffusivity in mm²/s", "per cent of the conductivity at 300 K", "their mean participation ratio at Γ", "per cent of the infrared intensity at Γ, by the Born charges of cells 1, 2, 3, 4 and 5"], "by_wavenumber_per_cm": {"0 to 50": [17.2, 0.266, 49.9, 0.38, 0.8], "50 to 100": [23.0, 0.14, 34.9, 0.38, 3.3], "100 to 150": [15.4, 0.057, 9.4, 0.27, 4.9], "150 to 200": [7.7, 0.017, 1.3, 0.1, 5.7], "200 to 250": [11.0, 0.01, 1.1, 0.08, 11.1], "250 to 300": [10.1, 0.019, 1.8, 0.09, 23.2], "300 to 350": [5.1, 0.01, 0.5, 0.05, 17.6], "350 to 400": [8.3, 0.015, 1.1, 0.06, 28.6], "400 to 450": [2.1, 0.005, 0.1, 0.04, 4.9], "500 to 550": [0.1, 0.0, 0.0, 0.02, 0.0]}}, "dielectric_response": {"method": "Perturbation theory in r²SCAN+rVV10 by our DFT code, on one shifted k-point, with the ions' part from the harmonic modes at Γ. One soft mode can dominate that part in a cell, so these are medians over cells 1, 2, 3, 4 and 5.", "known_error": "These weren't checked against measurements, and defect levels in a quenched cell's gap can inflate them. In 99 chalcogenide cells the electronic constant was a median 6% above that of a method in VASP, and the static one 9%. In cell 3, the program warned that the k-points may be too few for this response.", "electronic_dielectric_constant": 6.43, "static_dielectric_constant": 8.4, "mean_born_charges_e": {"Ge": 2.51, "S": -1.2, "Se": -0.62, "Te": 0.67}}, "run_times": ["r²SCAN+rVV10 relaxation, perturbation theory with a field and Allen–Feldman sums in our DFT code, 5 runs (100 atoms): 896 to 1,081 s each on 16 vCPUs (AMD EPYC).", "r²SCAN+rVV10 relaxation, perturbation theory and Allen–Feldman sums in our DFT code (100 atoms): 828 s on 16 vCPUs (AMD EPYC)."]}